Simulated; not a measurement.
{"formula": "AgSnF5", "space_group": "C2/c", "property": "lattice thermal conductivity", "of": {"temperature_K": 300}, "method": {"name": "harmonic phonons by finite displacements in r²SCAN", "program": "Our DFT code for the forces and phonopy 4.13 for the interpolation, with our own scripts for the force constants and sums", "known_error": "In our tests of r²SCAN, 11 of 136 crystals with a measured structure had an imaginary mode, and in 7 crystals whose lowest mode was at 20i to 73i cm⁻¹, VASP's lay within 9 cm⁻¹ of it."}, "notes": ["Wavevectors q are in the reciprocal axes of the conventional cell.", "The values leave out spin–orbit coupling.", "The remaining notes are on the crystal's structure and ground state.", "r²SCAN puts Cu's and Ag's filled d levels too high, so such a compound's gap is typically 1 to 2 eV too narrow, and can close."], "caution": "Some of these results are doubtful; see the notes after them.", "values": {"conductivity_W_per_m_K": null}, "structure": {"cell": {"a": 9.198, "b": 6.723, "c": 8.168, "beta": 113.83}, "sites": [["Ag", "4e", 0, 0.4852, 0.25], ["Sn", "4a", 0, 0, 0], ["F", "4e", 0, 0.0305, 0.25], ["F", "8f", 0.0453, 0.2842, 1.003], ["F", "8f", 0.2248, 0.0605, 0.6089]], "relaxed_in": "r²SCAN", "starting_structure": "a calculated one from the Alexandria database"}, "ground_state": {"method": "r²SCAN", "program": "our DFT code", "energy_above_hull_meV_per_atom": 2, "magnetic_order": "none"}, "notes_on_the_results": {"notes": ["No conductivity was calculated, since the Boltzmann equation needs every phonon to be real.", "There are imaginary modes at 4 of the 6 wavevectors that were calculated. The lowest calculated mode is 28i cm⁻¹ at q = (1/2, 1/2, 0). It has 95% of its kinetic energy on F. F moves furthest. So the crystal would distort at 0 K, unless zero-point motion prevents it. Heat can make such a structure stable, which harmonic phonons can't show."]}, "run_times": {"this_property": ["Our DFT code, r²SCAN single point (14 atoms, 128 k-points): 18 s on 4 vCPUs (AMD EPYC).", "Our DFT code, r²SCAN single point, 107 runs: from 11 s (14 atoms, 128 k-points) to 30 s (28 atoms, 64 k-points) on 16 vCPUs (AMD EPYC), summing to 37 min.", "Our DFT code, r²SCAN DFPT permittivity and Born charges with their ground state (14 atoms, 75 k-points, further k-points of its own for the field's response): 53 s on 16 vCPUs (AMD EPYC).", "phonopy, phonon spectrum and thermal properties from given force constants (14 atoms): 4 s on 4 vCPUs (AMD EPYC).", "phonopy, phonon density of states from given force constants (14 atoms): 2 s on 4 vCPUs (AMD EPYC).", "Together these used 10 vCPU-hours."]}}